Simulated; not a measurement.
{"formula": "Rb2OsCl6", "space_group": "I4/mmm", "property": "refractive index and optical absorption", "method": {"name": "r²SCAN+rVV10 by independent particles, moved to HSE06's gap, without excitons, local fields, phonons or spin–orbit coupling", "program": "dft", "known_error": "In our test on PbTe, whose gap spin–orbit coupling nearly closes, this method falsely made it a solar cell of 28% efficiency."}, "notes": ["Spin–orbit coupling, which is left out, may change the gap and this spectrum.", "The onsets share the error of HSE06's gap. In our one test on a magnet of a 4d or 5d metal HSE06's gap was about 2 eV wider than the measured one, and in 44 magnetic insulators of 3d metals it missed by 0.7 eV on average.", "The remaining notes are on the crystal's structure and ground state.", "The ground state's two gaps alone don't show whether spin–orbit coupling has inverted the bands.", "Without a U, the gap in r²SCAN+rVV10 of a compound with moments on an open d shell can be several times too narrow.", "With spin–orbit coupling a gap in r²SCAN+rVV10 is usually too narrow, unless the bands are inverted, so it needn't be nearer the real one than the gap without.", "The magnetic orders were compared without spin–orbit coupling, which is strong on Os, and can change which is lowest.", "r²SCAN+rVV10 can choose the wrong magnetic order, or give one to a crystal that really has none."], "caution": "Some of these results are doubtful; see the notes after them.", "values": {"refractive_index_at_long_wavelengths": 1.91, "electronic_permittivity": 3.66, "refractive_index_at_589_nm": 2.03, "refractive_index_at_589_nm_by_polarisation": {"across c": 1.98, "along c": 2.12}, "birefringence_at_long_wavelengths": 0.079, "birefringence_at_589_nm": 0.145, "abbe_number": null, "onset_of_direct_absorption_at_1_per_μm_eV": 2.81, "onset_above_band_gap_eV": 1.29, "onset_of_direct_absorption_at_10_per_μm_eV": 2.85, "direct_absorption_at_589_nm_per_μm": 0.35, "efficiency_of_an_ideal_solar_cell_0.5_μm_thick_by_direct_absorption_percent": 4.9}, "structure": {"cell": {"a": 7.098, "c": 9.418}, "sites": [["Rb", "4d", 0, 0.5, 0.25], ["Os", "2a", 0, 0, 0], ["Cl", "4e", 0, 0, 0.2451], ["Cl", "8h", 0.2349, 0.2349, 0]], "relaxed_in": "r²SCAN+rVV10", "starting_structure": "a calculated one, made by putting other elements into a structure from the Materials Project or the Crystallography Open Database and relaxing it with the learned potential PET-OMat"}, "ground_state": {"method": "r²SCAN+rVV10", "program": "dft", "energy_above_hull_meV_per_atom": 0, "magnetic_order": "antiferromagnetic"}, "notes_on_the_results": {"notes": ["Spin–orbit coupling takes much of r²SCAN+rVV10's gap, so this spectrum, which lacks it, may be far from the real one.", "Every transition is moved up by 1.19 eV, which makes the least direct gap 1.57 eV, as in HSE06. The band gap in HSE06 is 1.52 eV, and without phonons nothing is absorbed between the two.", "The transition across r²SCAN+rVV10's least direct gap is forbidden or nearly so: its Kane energy 2|p|²/m is under 0.01 eV. No transition at that point up to 3.0 eV higher has a mean Kane energy of 1 eV.", "Direct absorption that is under 1 per μm, but can still matter in a thick piece, begins at the least direct gap of 1.57 eV.", "Some polarisation reaches 1 per μm at 2.21 eV, but from 2.33 to 2.80 eV none does, and only at 2.82 eV do they all. By axis, it is first reached at 2.81 eV across c and 2.21 eV along c. In between, the strongest absorption falls back to 0.00 per μm, at 2.69 eV.", "Up to 9 eV, the mean ε₂, smoothed by 0.1 eV, has peaks of 2.6 at 2.9 eV, 3.0 at 4.0 eV, 3.1 at 6.6 eV and 2.9 at 7.7 eV.", "Light of 589 nm lies above the direct gap, so the index there is the real part of a complex one, which we haven't tested and which can change fast with the wavelength. The mean index rises by 0.1222 from 656 to 486 nm, for an Abbe number of 8.4, which doesn't count, since the crystal absorbs at or near those wavelengths.", "Sunlight (AM1.5G) offers 28.3 mA/cm² above the band gap of 1.52 eV, of which a film 500 nm thick on a mirror, with no reflection at its front, absorbs 4.6 by direct transitions. With only the radiative loss of a perfect absorber with that gap, a film's efficiency would be 4.9%. That is as uncertain as the absorption near the edge.", "The shift exceeds the gap that it corrects, so the strength of the absorption near the edge is uncertain. Where that absorption is strong, the index is uncertain too, even at long wavelengths. In a magnet one shift for all transitions is crude, and those within an ion's own shell, which colour many such crystals, are missing. If p, d or f levels of Os form a band edge, spin–orbit coupling mixes them, which can brighten a weak or forbidden transition, though not one that parity forbids, and can shrink the spread between polarisations.", "A weaker band lies below the main absorption, and the onset at 1 per μm may be either's.", "The remaining notes are on the crystal's structure and ground state.", "The crystal's relaxation began in space group Fm-3m with 9 atoms in the primitive cell, and didn't keep that symmetry.", "By the formula's charges, its Os has four 5d electrons, and in an octahedron spin–orbit coupling usually leaves such an ion with no moment (J = 0). So the real crystal may well have no moments on Os, and no order of them. In our tests K₂OsBr₆ and Ba₂YIrO₆ kept their moments even with the coupling, though both are really non-magnetic (Warzanowski et al., doi:10.1103/PhysRevB.108.125120, 2023; and Hammerath et al., arXiv:1707.06027, 2017)."]}, "run_times": {"this_property": ["HSE06 single point with band energies (18 atoms, 3×3×3 k-mesh, bands at 5 k-points, spin-polarised): 67 s on 16 vCPUs (Intel Xeon).", "r²SCAN+rVV10 single point with independent-particle optics (18 atoms, 96 k-points, 48-point k-mesh for the optics, 172 bands, k·p interpolation between the k-points, spin-polarised): 59 s on 16 vCPUs (Intel Xeon).", "r²SCAN+rVV10 single point with independent-particle optics (18 atoms, 96 k-points, 1 k-point for the optics, 33 empty bands, spin-polarised): 50 s on 16 vCPUs (Intel Xeon).", "Together these used 47 vCPU-minutes."]}}